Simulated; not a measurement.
{"step": "C2H4* → CH2CH* + H*", "face": "δ-Ni₂Si(100)", "about": "Part of a network of reactions for the thermal atomic layer deposition of Ni2Si on itself. The slab was cut from the crystal at rev-vdW-DF2's lattice (a = 5.016, b = 3.715, c = 7.040 Å), and is 6.9 Å thick, with its lowest 44% of atoms held and Ni outermost. In rev-vdW-DF2 it had the lowest surface energy, by only 1 to 3%, of 57 endings of 9 low-index faces that aren't polar, each in its smallest cell, at chemical potentials midway between those of the film's equilibria with its two neighbouring solids. In rev-vdW-DF2's tests of this slab with Cl, CO and an adatom, a finer k-mesh than the energies' moved an energy of adsorption by up to 0.007 eV (0.5%), a wider cell (where the site was the same) by 0.009 eV (0.7%), and more held layers by 0.07 eV (5.0%), where the percentages are of those energies' mean size. The film is taken to be this form of the crystal, though it may grow in another, or be amorphous.", "method": "Plane-wave PAW DFT in our DFT code. rev-vdW-DF2 made the structures and vibrations, from starts that learned potentials proposed, and r²SCAN+rVV10, optB88-vdW and RPBE are single points on those structures. optB88-vdW is close kin to rev-vdW-DF2, so their agreement shows little, and RPBE has no dispersion, so it binds large fragments too weakly. A star marks what is adsorbed. Each fragment is alone in its cell on a clean face, where a film that grows is crowded and rough. Energies are electronic, with no zero-point energy unless they say so. The slab is Ni48Si24, with its lowest 32 atoms held, in a cell of 1.05 nm² by 22.5 Å, with a dipole correction. Its k-mesh is 2×2 shifted for structures and 3×3 for energies, which are extrapolated from a Gaussian smearing of 0.2 eV. Each energy had a search for lower electronic states. rev-vdW-DF2's also tested for a magnet, and the other methods have spin only where it found one. Wavenumbers are with the slab held still, so by the reduced mass the stretch of a bond to one of its atoms is too low, by up to about half where that atom is much the lighter. Reactants and products are each at their lowest found, and apart, from runs that aren't among those timed here. Free molecules and solids were relaxed in rev-vdW-DF2 too, in cells and meshes of their own, and each method has one cutoff for them and the slab. Atoms count as bonded within 1.22 times the sum of their covalent radii plus 0.1 Å, and hollows of different stacking aren't told apart.", "search": "The learned potential PET-MAD began 18 scans and 40 guesses with the bonds half made, and refined the lowest, which it also tried at 24 other places. Another learned potential climbed from 32 copies of the lowest tops. DFT tried 4 of the lowest paths, and a lower one may exist. Moves between sites and conformers are taken to be faster than the step. One calculator jumped between all these structures, which is the likely cause of any warning on its trajectory's energy.", "known_errors": ["Against 15 barriers of small molecules on Ru, Rh, Ir and NiAl, derived from measurements (three are those of functionals that match molecular beams, one of them RPBE), the mean absolute error was 0.41 eV (46% of the mean size) in rev-vdW-DF2, 0.50 (55%) in r²SCAN+rVV10, 0.35 (39%) in optB88-vdW and 0.16 (18%) in RPBE. On average rev-vdW-DF2 put the 7 from the gas 0.56 eV (77%) too low, the 5 splittings on the surface 0.29 eV (31%) too low and the 3 recombinations 0.28 eV (22%) too high. In rev-vdW-DF2, 29 differences between them of over 0.2 eV (0.87 on average) were 58% off, and 86% had the right sign. So rev-vdW-DF2 missed our pass mark (0.2 eV and 25%, with differences under 50% off and 85% right in sign). RPBE met it. Trends between faces are barely tested. No measured case had a halogen, a precursor or a large ligand, or was on Mo or a silicide.", "A random 162 steps were searched again on PET-MAD alone, about three times as hard and from another seed. In rev-vdW-DF2 its top was over 0.1 eV lower (about 14% of a typical barrier) in 24, and that much higher in 11. Only 10 of the lower ones were converged saddles that lead to the products, and those were at most 0.5 eV lower.", "As a test of the program alone, VASP made r²SCAN+rVV10 single points on the same structures for 1099 steps of smaller fragments without spin. Its barriers differed from our DFT code's by a mean 0.004 eV (0.6% of their mean size), and by at most 0.03."], "outcome": "The top is a saddle that was converged on DFT's forces, with a negative curvature along its mode. DFT relaxations from its two sides gave the structures before and after it. Those could stop at 0.05 eV/Å, so either may be a shelf and no true minimum.", "top_above_the_reactants_eV": {"rev-vdW-DF2": 0.93, "r²SCAN+rVV10": 0.9, "optB88-vdW": 1.02, "RPBE": 1.14, "range": "0.24 eV, 24% of their mean size (0.12 eV without RPBE)"}, "top_above_the_free_molecule_eV": {"rev-vdW-DF2": -0.43, "r²SCAN+rVV10": -0.63, "optB88-vdW": -0.3, "RPBE": 0.35, "range": "0.98 eV, 229% of their mean size (0.33 eV without RPBE)", "signs": "differ, but only by RPBE's"}, "reaction_energy_eV": {"rev-vdW-DF2": 0.5, "r²SCAN+rVV10": 0.44, "optB88-vdW": 0.56, "RPBE": 0.63, "range": "0.19 eV, 36% of their mean size (0.12 eV without RPBE)", "signs": "agree"}, "rates": {"about": "By transition-state theory, at kT/h over the highest in free energy of the top and the two sides, with no tunnelling, diffusion or count of equivalent paths. Where two fragments meet, a constant is per site, and is to be multiplied by both coverages. The adsorbate's atoms vibrate harmonically on a rigid slab, with imaginary modes and those under 50 cm⁻¹ raised to that, which understates the entropy of what is loosely bound.", "°C": [200, 300, 400], "forward": {"rev-vdW-DF2_zero_point_change_to_the_top_eV": -0.16, "rev-vdW-DF2_prefactor_over_the_top_at_300_°C_per_s": "1.2e+12", "log10_rate_constant_per_s": {"rev-vdW-DF2": [3.8, 5.3, 6.4], "r²SCAN+rVV10": [4.2, 5.6, 6.6], "optB88-vdW": [2.9, 4.6, 5.7], "RPBE": [1.6, 3.5, 4.8], "range": [2.6, 2.1, 1.8], "range_without_RPBE": [1.3, 1.0, 0.9]}}, "backward": {"rev-vdW-DF2_zero_point_change_to_the_top_eV": -0.03, "rev-vdW-DF2_prefactor_over_the_top_at_300_°C_per_s": "1.0e+13", "log10_rate_constant_per_s": {"rev-vdW-DF2": [8.6, 9.4, 10.0], "r²SCAN+rVV10": [8.4, 9.3, 9.9], "optB88-vdW": [8.3, 9.2, 9.8], "RPBE": [7.9, 8.8, 9.5], "range": [0.7, 0.6, 0.5], "range_without_RPBE": [0.3, 0.2, 0.2]}}, "from_the_gas": {"about": "Of an ideal gas that is trapped at every collision, and then either leaves or takes this step, on 15 sites a nm².", "collisions_per_site_and_s_at_10_Pa": [15000.0, 14000.0, 13000.0], "log10_chance_per_collision": {"rev-vdW-DF2": [0.0, -0.1, -0.2], "r²SCAN+rVV10": [0.0, 0.0, 0.0], "optB88-vdW": [-0.2, -0.5, -0.8], "RPBE": [-6.7, -6.1, -5.6], "range": [6.7, 6.1, 5.6], "range_without_RPBE": [0.2, 0.5, 0.8]}}}, "in_rev-vdW-DF2": {"apart": {"C2H4*": "C to 1 Ni (×2)", "CH2CH*": "C to 1 Ni and 1 Si; C to 1 Ni", "H*": "H to 2 Ni"}, "along_the_path": {"before": {"eV_against_the_top_on_the_structures_mesh": -0.97, "parting_C1–H2_Å": 1.09, "bonded": "C to 1 Ni (×2)"}, "top": {"eV_against_the_top_on_the_structures_mesh": 0.0, "parting_C1–H2_Å": 1.88, "bonded": "C to 2 Ni; H to 1 Ni; C to 1 Ni"}, "after": {"eV_against_the_top_on_the_structures_mesh": -0.23, "parting_C1–H2_Å": 2.59, "bonded": "C to 2 Ni and 1 Si; H to 1 Ni and 1 Si; C to 1 Ni"}}, "at_the_top": {"bonds_to_the_slab_Å": {"C1–Ni(s)": [1.96, 2.14], "H2–Ni(s)": [1.47], "C4–Ni(s)": [2.06]}, "own_bonds_Å": {"C1–H3": 1.1, "C1–C4": 1.41, "C4–H5": 1.09, "C4–H6": 1.1}, "bader_charge_e": -0.33, "bader_charges_e": {"C1": -0.27, "H2": -0.07, "H3": 0.05, "C4": -0.12, "H5": 0.03, "H6": 0.04}, "work_function_eV": {"clean": 4.95, "with_it": 4.71}, "d_band_centre_of_the_bonded_atoms_when_clean_eV": -1.33, "largest_move_of_a_slab_atom_Å": 0.38, "wavenumbers_cm-1": "423i 124 237 272 312 397 444 676 897 907 956 1189 1234 1436 1931 2998 3010 3078", "structure_Å": "C1 0.00 0.00 1.30; H2 0.86 -1.65 1.50; H3 0.65 0.75 1.77; C4 -1.31 -0.11 1.80; H5 -1.87 -1.04 1.71; H6 -1.62 0.53 2.63; Ni(s) -1.43 1.02 0.08; Ni(s) 0.93 -1.23 0.09"}}, "notes": ["No barrier was sought between the gas and its adsorbed state."], "run_times": ["a search for a fragment's poses with the learned potential PET-MAD (78 atoms): 220 s on 16 vCPUs (AMD EPYC).", "a search for a step's saddles with the learned potential PET-MAD (78 atoms): 984 s on 16 vCPUs (AMD EPYC).", "rev-vdW-DF2 search for a saddle and its ends in our DFT code, with the learned potential PET-MAD choosing the steps, 2 runs (78 atoms): 387 to 1,120 s each on 16 vCPUs (AMD EPYC).", "rev-vdW-DF2 relaxation of a slab in our DFT code (72 atoms): 23 s on 16 vCPUs (AMD EPYC).", "rev-vdW-DF2 single point on a slab in our DFT code, with a search for lower electronic states, 3 runs (72 to 78 atoms): 21 to 411 s each on 16 vCPUs (AMD EPYC, Intel Xeon).", "r²SCAN+rVV10 single point on a slab in our DFT code, with a search for lower electronic states, 2 runs (72 to 78 atoms): 89 to 113 s each on 16 vCPUs (AMD EPYC).", "optB88-vdW single point on a slab in our DFT code, with a search for lower electronic states, 2 runs (72 to 78 atoms): 32 to 47 s each on 16 vCPUs (AMD EPYC).", "RPBE single point on a slab in our DFT code, with a search for lower electronic states, 2 runs (72 to 78 atoms): 26 to 31 s each on 16 vCPUs (AMD EPYC).", "searches for saddles and their ends with a learned potential, and not DFT (78 atoms): 17 s on one shared H100.", "rev-vdW-DF2 force constants of an adsorbate by finite differences in our DFT code (78 atoms): 504 s on 16 vCPUs (AMD EPYC)."]}